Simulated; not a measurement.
{"formula": "RhGeTe3", "space_group": "R-3", "property": "point defect", "of": {"defect": "interstitial H"}, "method": {"name": "r²SCAN+rVV10 supercell at one k-point, searched from several starting structures in PBEsol, corrected for its size, and set against HSE06's band edges", "program": "VASP 6.6.1, with our DFT code for the band edges and the permittivity, and pydefect 0.10.1 for the correction", "known_error": "Hydrogen's levels were 0.07 eV from measured ones on average in eight semiconductors; formation energies were 0.5 eV off for Schottky and Frenkel pairs, nearly all in halides, and a like calculation of neutral oxygen vacancies was 0.8 eV off."}, "notes": ["Charges from +1 to −1 were calculated, in a supercell of 50 atoms whose images lie 10.3 Å apart. There, at one mean-value k-point, away from Γ, VASP relaxed 13 defect structures with PBEsol, and then, with r²SCAN+rVV10, the best at each charge that the defect held. A relaxation stops, often at its first step in the second functional, once it is predicted to gain under 4 meV more in the first or 8 meV in the second, and that gain is counted. One that runs out of steps may have up to 50 meV left. The size correction (after Kumagai and Oba) uses a static permittivity of 12 to 21 by axis.", "This method has missed carriers that trap themselves on low-spin Co in its oxides, so it may miss one on Rh here, and a level near a band edge may in truth be deeper.", "H₂ is taken as no richer than at 1000 K and 1 bar, and all else is at 0 K.", "The remaining notes are on the crystal's structure and ground state.", "With spin–orbit coupling a gap in r²SCAN+rVV10 is usually too narrow, so it needn't be nearer the real one than the gap without."], "caution": "Some of these results are doubtful; see the notes after them.", "values": {"host_band_gap_eV": 0.6, "stable_charges": [1, 0, -1], "transition_levels": [{"charges": "+1/0", "above_valence_band_eV": 0.34, "below_conduction_band_eV": 0.26}, {"charges": "0/-1", "above_valence_band_eV": 0.43, "below_conduction_band_eV": 0.17}], "formation_energy_with_fermi_level_at_valence_band_top_eV": {"+1": 1.35, "0": 1.69, "-1": 2.12}, "formation_energy_with_fermi_level_in_mid_gap_eV": 1.65, "growth_for_these_energies": {"favours_the_defect": "most", "chemical_potentials_from_elements_at_0_K_eV": {"H": -0.71}, "in_equilibrium_with": ["H₂ gas at 1000 K and 1 bar"]}, "unpaired_electrons": {"+1": 0, "0": 1, "-1": 0}, "capture_of_a_carrier": {"charge_before": 0, "captures": "hole", "zero_phonon_line_eV": 0.34, "relaxation_energy_eV": 0.24, "mean_phonon_energy_meV": null, "huang_rhys_factor": null, "classical_barrier_to_nonradiative_capture_eV": null, "emission_peak_if_radiative_eV": null, "emission_width_at_300_K_eV": null}}, "structure": {"cell": {"a": 6.815, "c": 19.986}, "sites": [["Rh", "6c", 0, 0, 0.1652], ["Ge", "6c", 0, 0, 0.4403], ["Te", "18f", 0.0042, 0.3801, 0.4192]], "relaxed_in": "r²SCAN+rVV10", "starting_structure": "a calculated one from the Alexandria database"}, "ground_state": {"method": "r²SCAN+rVV10", "program": "our DFT code", "energy_above_hull_meV_per_atom": 26, "magnetic_order": "none"}, "notes_on_the_results": {"notes": ["Aligned by the mean electrostatic potential, HSE06's valence-band top lies 0.14 eV below r²SCAN+rVV10's, and its conduction-band bottom 0.16 eV above r²SCAN+rVV10's, whose gap is 0.30 eV with the supercell's settings. These values leave out spin–orbit coupling, which narrows the ground state's gap by 0.20 eV. Unless it is said below, a deep level stays put while those edges move, so its depth changes by that edge's shift.", "At a charge of +1, it has 1 Rh at 1.58 Å. At a charge of 0, with one unpaired electron and 49% of the atoms' spin on one Ge and three Te, it has 1 Ge at 1.57 Å. At a charge of −1, it has 1 Ge at 1.57 Å.", "At a charge of 0 the defect can capture a hole from the valence-band top, which frees 0.34 eV. The atoms then rearrange, by 7.3 amu^½ Å in mass-weighted distance, and give 0.24 eV to phonons, so the emission peaks at 0.10 eV. An atom moves by 1.5 Å or more, so that distance is too long if a like site lies nearer. By the forces that set off that motion, the phonons' mean energy is 8 meV, and so the Huang–Rhys factor is 31. That makes the band 0.10 eV wide at half its height in the cold, and 0.26 eV at 300 K. The two states' parabolas cross 0.01 eV up, which is the classical barrier to capture without light. Any error in HSE06's gap passes into these energies. One pair of parabolas doesn't describe so long a move, so the phonons' energy, the Huang–Rhys factor and the barrier can't be trusted. By these energies so much of what the capture frees goes to phonons that it would hardly give light, so its peak and width are only for information. In our tests in GaN, this method's emission peaks were 0.15 to 0.9 eV too low.", "The charge 0 is stable by only 0.04 eV, which is within this method's error, so it may not be stable at all. Only its likeliest places were calculated, so a lower one may have been missed. Only the nearest neighbours are listed, so longer bonds may be left out.", "The remaining notes are on the crystal's structure and ground state.", "In r²SCAN+rVV10, a gap as narrow as this crystal's is often half the real one, or less."]}, "run_times": {"this_property": ["Our DFT code, r²SCAN single point, 2 runs (10 atoms): 9 s (50 k-points) and 17 s (196 k-points) on 4 vCPUs (AMD EPYC).", "Our DFT code, r²SCAN single point with band energies (10 atoms, 98 k-points, bands at 91 k-points): 9 s on 16 vCPUs (AMD EPYC).", "Our DFT code, r²SCAN single point with band energies, 4 runs (10 atoms, 98 k-points): from 13 s (bands at 15 k-points) to 21 s (bands at 45 k-points) on 4 vCPUs (AMD EPYC), summing to 65 s.", "Our DFT code, HSE06 single point with band energies (10 atoms, 4×4×4 k-mesh, bands at 3 k-points): 2.5 min on 16 vCPUs (Intel Xeon).", "Our DFT code, HSE06 single point (10 atoms, 4×4×4 k-mesh): 84 s on 16 vCPUs (Intel Xeon).", "Our DFT code, r²SCAN single point with band energies (10 atoms, 81 k-points, bands at 4 k-points): 15 s on 4 vCPUs (Intel Xeon).", "Our DFT code, r²SCAN DFPT Γ-point phonons, permittivity and Born charges with their ground state (10 atoms, 196 k-points, further k-points of its own for the field's response): 5.4 min on 16 vCPUs (Intel Xeon).", "pydefect, finite-size charge corrections, 15 runs: 2 to 3 s each on 4 vCPUs (AMD EPYC), summing to 33 s.", "Its runs, timed or not, include those on the perfect crystal, and any on an element, but not those behind its hull of competing phases."]}}